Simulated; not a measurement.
{"formula": "Ca2EuSbO6", "space_group": "Pc", "property": "effective masses", "method": {"name": "r²SCAN without spin–orbit coupling or phonons, as the bare bands' conductivity masses, averaged over each edge's carriers at 300 K", "program": "The DFT code and BoltzTraP2 26.3.1"}, "notes": ["A carrier's mass is the harmonic mean over directions.", "The distance to the next band is the least at one k-point, among the states within 0.1 eV of the edge.", "A density-of-states mass is that of one band with both spins which would hold as many carriers.", "Spin–orbit coupling on its heavy atoms can change the masses markedly.", "The moments are held in their order, which a real crystal may have lost at 300 K. Another order, even of nearly the same energy, can halve or double a heavy mass.", "Values are capped at 50 mₑ. A heavier mass is only rough, and the interpolation's noise can make it far too light.", "Coordinates of k are in the reciprocal axes of the conventional cell.", "The remaining notes are on the crystal's structure and ground state.", "r²SCAN puts Eu's filled 4f levels too high, which narrows the gap of a compound of divalent Eu or closes it, and its volume can be 5% too small. It also binds trivalent Eu too weakly, by about 0.6 eV for each Eu atom beyond its usual error, in our test against measurement.", "Beside the open 4f shell of trivalent Ce, Eu or Yb, the gap in r²SCAN usually opens at the 4f levels, and was 4 to 8 times too narrow in our tests on five oxides.", "r²SCAN can choose the wrong magnetic order, or give one to a crystal that really has none."], "caution": "Some of these results are doubtful; see the notes after them.", "structure": {"cell": {"a": 5.596, "b": 5.86, "c": 9.809, "beta": 124.36}, "sites": [["Ca", "2a", 0, 0.1974, 0], ["Ca", "2a", 0.2295, 0.2459, 0.7466], ["Eu", "2a", 0.4521, 0.3119, 0.4882], ["Sb", "2a", 0.7308, 0.2452, 0.2488], ["O", "2a", 0.0796, 0.0691, 0.3082], ["O", "2a", 0.3927, 0.4275, 0.199], ["O", "2a", 0.4948, 0.0403, 0.6754], ["O", "2a", 0.6222, 0.3112, 0.0212], ["O", "2a", 0.8315, 0.1875, 0.4767], ["O", "2a", 0.9878, 0.4786, 0.8253]], "relaxed_in": "r²SCAN", "starting_structure": "a guess, made by putting other elements into another crystal's structure, and relaxing or resizing it with learned potentials"}, "values": {"electron_mass_mₑ": 47, "electron_masses_by_direction_mₑ": {"at 3° from c": 29, "along b": 42, "at 3° from the normal to the bc plane": "over 50"}, "electron_density_of_states_mass_mₑ": 13, "effective_density_of_conduction_states_at_300_K_per_cm3": 1.2e+21, "conduction_bottom_at": "zone-boundary point k = (0.5, 0.5, 0)", "distance_to_the_next_conduction_band_of_its_spin_eV": 0.0, "distance_to_the_conduction_bottom_of_the_other_spin_eV": 3.81, "hole_mass_mₑ": 12, "hole_masses_by_direction_mₑ": {"along b": 8.3, "at 13° from a": 12, "at 13° from the normal to the ab plane": 20}, "hole_density_of_states_mass_mₑ": 8.3, "effective_density_of_valence_states_at_300_K_per_cm3": 6e+20, "valence_top_at": "zone-boundary point k = (0.5, 0, 0)", "distance_to_the_next_valence_band_of_its_spin_eV": 0.0, "distance_to_the_valence_top_of_the_other_spin_eV": 0.26}, "ground_state": {"method": "r²SCAN", "program": "dft", "energy_above_hull_meV_per_atom": 2, "magnetic_order": "ferromagnetic", "kind_of_order_is_decided_in_this_method": false}, "notes_on_the_results": {"notes": ["Electrons, whose edge lies at the zone-boundary point k = (0.5, 0.5, 0): 28.8 mₑ at 3° from c, 42.4 along b and 190 at 3° from the normal to the bc plane, with a harmonic mean of 47.2. Their density-of-states mass, that of one band with both spins which would hold as many carriers as all their valleys do, is 13.1 mₑ. At the edge's own wavevector, the next band of its spin lies 0.08 eV higher. Among the states within 0.1 eV of the edge, that vertical distance falls to zero. The other spin's edge lies about 3.81 eV higher.", "The gap of these bands, 0.58 eV, is well under HSE06's, 3.15, so their edges may be other states than the real ones, or have other shapes.", "The remaining notes are on the crystal's structure and ground state.", "Its Eu has a moment of about 6 μB, which marks it as trivalent, or nearly so. The real trivalent ion has no moment in its ground state, since its orbital moment, which is left out here, cancels its spin. r²SCAN also puts its one empty majority-spin 4f level at or just above the Fermi level, which closes any real gap or makes it far too narrow.", "The magnetic order is undecided, since the lowest states are too close to rank with confidence.", "The gap depends on the order: in r²SCAN and on the same k-points, another state, with opposed spins and no net moment, has a gap that is 0.08 eV wider."], "on_the_method": {"known_error": "We have no test on magnets or on bands as narrow as its electrons' and holes', whose masses depend strongly on the functional, and whose real carriers often hop as small polarons."}}, "run_times": {"this_property": ["r²SCAN single point with band energies, 5 runs (20 atoms, 160 k-points, spin-polarised): from 72 s (bands at 63 k-points) to 4.2 min (bands at 320 k-points) on 16 vCPUs (Intel Xeon), summing to 11 min.", "BoltzTraP2, band interpolation and Boltzmann transport (20 atoms, 13 bands, 322 irreducible k-points): 5 s on 4 vCPUs (AMD EPYC).", "Together these used 2.9 vCPU-hours."]}}